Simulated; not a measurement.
{"formula": "Sr3WO6", "space_group": "C2/m", "property": "surface energy and band edges", "of": {"face": "(1 1 1)", "termination": "O, with O at 0.45 Å and O at 0.99 Å beneath it as cut"}, "method": {"name": "r²SCAN on a slab, with HSE06 for the band edges that are marked so", "program": "dft", "known_error": "In our tests on ten faces, ionisation energies were on average 0.4 eV off in HSE06 and 0.8 in r²SCAN, and up to 1.1 and 1.7 too low (MgO), and seven faces' affinities 0.3 and 0.4 eV off on average, and up to 0.9 and 1.2; the surface energy is untested."}, "notes": ["The band edges are the crystal's own, and leave out the face's states in the gap.", "The cut breaks 12.2 Sr–O (2.41 to 3.06 Å) and 4.1 W–O (1.93 Å) bonds per nm², for the two new faces together.", "The slab is bare and stoichiometric. A learned potential (PET-OMat) chose its cut and starting positions, from which r²SCAN relaxed it, with its middle held. A reconstruction may have been missed.", "The values leave out spin–orbit coupling.", "The remaining notes are on the crystal's structure and ground state.", "In a wide-gap oxide of Ti, V, Nb, Ta, Mo or W, the gap in r²SCAN is typically 0 to 15% below the measured edge of absorption, by our tests."], "caution": "Some of these results are doubtful; see the notes after them.", "structure": {"cell": {"a": 10.099, "b": 5.902, "c": 5.984, "beta": 123.55}, "sites": [["Sr", "2a", 0, 0, 0], ["Sr", "4i", 0.2445, 0, 0.7233], ["W", "2d", 0, 0.5, 0.5], ["O", "4i", 0.2878, 0, 0.1789], ["O", "8j", 0.0637, 0.2712, 0.3479]], "relaxed_in": "r²SCAN", "starting_structure": "a calculated one from the Alexandria database", "slab": {"atoms": 60, "thickness_A": 18.1, "surface_cell": {"a": 5.85, "b": 8.41, "gamma": 90.8}}}, "values": {"surface_energy_J_per_m2": 0.84, "ionisation_energy_eV": 5.68, "electron_affinity_eV": 2.29, "ionisation_energy_hse06_eV": 6.41, "electron_affinity_hse06_eV": 1.97, "gap_at_face_eV": 2.83, "filled_surface_states_above_valence_top_eV": 0.55, "tensile_surface_stress_averaged_over_directions_N_per_m": -0.2, "outer_atoms_move_out_from_slab_middle_A": {"O": -0.44}}, "ground_state": {"method": "r²SCAN", "program": "dft", "energy_above_hull_meV_per_atom": 25, "magnetic_order": "none"}, "notes_on_the_results": {"notes": ["The surface stress isn't converged with thickness: a thinner slab gives 0.1 N/m.", "The remaining notes are on the crystal's structure and ground state.", "The crystal lies 25 meV per atom above another structure of this formula, one from the Materials Project in space group P1."]}, "run_times": {"this_property": ["The learned potential PET-OMat, first guess at the structure, which DFT may not use (10 atoms): 6 s on 4 vCPUs (Intel Xeon).", "The learned potential PET-OMat, screening and relaxations of candidate slabs, 3 runs (at most 128 atoms): from 3.8 min (1 face) to 19 min (13 faces) on 16 vCPUs (AMD EPYC), summing to 27 min.", "r²SCAN relaxation in a fixed cell, 6 runs (6 k-points, cell with vacuum): from 25 s (40 atoms, 10 steps) to 1.7 min (100 atoms, 9 steps) on 16 vCPUs (AMD EPYC), summing to 5.4 min.", "r²SCAN single point, 11 runs: from 15 s (40 atoms, 6 k-points, cell with vacuum) to 6.7 min (100 atoms, 60 k-points, cell with vacuum) on 16 vCPUs (AMD EPYC), summing to 13 min.", "r²SCAN single point, 3 runs: from 8 s (10 atoms, 96 k-points) to 15 s (20 atoms, 40 k-points) on 4 vCPUs (AMD EPYC), summing to 34 s.", "r²SCAN single point with band energies, 3 runs (cell with vacuum): from 75 s (60 atoms, 12 k-points, bands at 29 k-points) to 2.6 min (100 atoms, 8 k-points, bands at 22 k-points) on 16 vCPUs (AMD EPYC), summing to 5.5 min.", "r²SCAN single point with band energies, 2 runs (10 atoms, 48 k-points, bands at 1 k-point): 6 s each on 4 vCPUs (AMD EPYC).", "HSE06 single point with band energies (10 atoms, 48 k-points, bands at 4 k-points): 11 s on 16 vCPUs (AMD EPYC).", "HSE06 single point, 2 runs (6 k-points, cell with vacuum): 60 s (40 atoms) and 2.3 min (60 atoms) on 16 vCPUs (AMD EPYC).", "Together these used 15 vCPU-hours.", "These runs were for 3 cuts of its faces together."]}}